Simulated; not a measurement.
{"formula": "ScOs2", "space_group": "P6_3/mmc", "property": "relaxed structure and ground state", "method": {"name": "vdW-DF3-opt2", "program": "VASP 6.6.1", "in_general": "The crystal is relaxed with density functional theory in VASP, a plane-wave PAW code, using vdW-DF3-opt2, a nonlocal van der Waals functional, with spin. DFT starts from a learned potential's guess (PET-MAD or PET-OMat) where that lies near the starting structure, and from the starting structure too where the guess goes far. A few collinear magnetic orders are tried wherever a moment survives, and the relaxation keeps the starting symmetry unless such an order lowers it. All this is at 0 K, for perfectly ordered crystals, without zero-point energy, spin–orbit coupling or a Hubbard U. VASP gives the energies, forces and stresses, and our own optimiser moves the atoms and the cell, with the stress corrected for the finite cutoff."}, "values": {"volume_Å3_per_atom": 16.49, "density_g_per_cm3": 14.28, "formation_energy_eV_per_atom": -0.379, "band_gap_eV": 0.0, "magnetic_order": "none"}, "structure": {"cell": {"a": 5.19, "c": 8.479}, "sites": [["Sc", "4f", "1/3", "2/3", 0.0672], ["Os", "2a", 0, 0, 0], ["Os", "6h", 0.8266, 0.6532, 0.25]], "relaxed_in": "vdW-DF3-opt2", "starting_structure": "a calculated one from the Materials Project", "before_relaxation": {"space_group": "P6_3/mmc", "cell": {"a": 5.177, "c": 8.597}, "sites": [["Sc", "4f", "1/3", "2/3", 0.067], ["Os", "2a", 0, 0, 0], ["Os", "6h", 0.8272, 0.6544, 0.25]]}}, "notes_on_the_results": {"notes": ["Relaxed ScOs₂: space group P6_3/mmc, 12 atoms in the primitive cell, 16.49 Å³ per atom, 14.28 g/cm³", "Neighbours: Sc has 12 Os (6 at 3.02 and 6 at 3.05 Å) and 4 Sc (1 at 3.10 and 3 at 3.21 Å). Os1 has 6 Os at 2.63 Å and 6 Sc at 3.05 Å [icosahedron]. Os2 has 6 Os (2 at 2.49, 2 at 2.63 and 2 at 2.70 Å) and 6 Sc (4 at 3.02 and 2 at 3.05 Å) [icosahedron].", "Formation energy: −0.379 eV per atom, from hcp Sc (space group P6_3/mmc) and hcp Os (space group P6_3/mmc).", "Magnetism: no moments. No lower state came from starting with parallel or opposed spins.", "Band gap (vdW-DF3-opt2): none, so it is a metal. The density of states at the Fermi level, averaged over about 0.1 eV, is 0.96 per eV per atom."]}, "run_times": {"this_calculation": ["VASP, vdW-DF3-opt2 single point, 10 runs (12 atoms): from 65 s (144 k-points, light settings) to 3.5 min (144 k-points, spin-polarised, light settings) on 16 vCPUs, summing to 22 min.", "The learned potential PET-OMat, finite-difference Hessian to precondition DFT's relaxation, 2 runs (12 atoms): 9 to 11 s each on 4 vCPUs (AMD EPYC).", "VASP, vdW-DF3-opt2 relaxation, 2 runs (12 atoms, 4 steps): 6.2 min (320 k-points) and 7.0 min (144 k-points) on 16 vCPUs.", "VASP, vdW-DF3-opt2 single point with band energies (12 atoms, 320 k-points, bands at 74 k-points): 4.0 min on 16 vCPUs (Intel Xeon).", "Together these used 10 vCPU-hours."]}}